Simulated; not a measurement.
{"formula": "TiPdIn", "space_group": "P6_3/mmc", "property": "magnetic moments under pressure", "method": {"name": "r²SCAN, from cells of slightly less and more volume with the shape and atoms relaxed, at 0 K", "program": "dft", "known_error": "In our tests of r²SCAN on three strongly magnetic metals, the net moment's fall with pressure was within 12% of the measured one in two of them, but three times too small in YFe₂, and in 29 crystals whose d ln m/d ln V was 1 or more, another meta-GGA found no magnetic order in half, and typically differed by a factor of two in the rest."}, "caution": "Some of these results are doubtful; see the notes after them.", "values": {"log_moment_slope_with_log_volume": 3.8, "hydrostatic_bulk_modulus_GPa": 127}, "structure": {"cell": {"a": 4.621, "c": 5.642}, "sites": [["Ti", "2a", 0, 0, 0], ["Pd", "2c", "1/3", "2/3", 0.25], ["In", "2d", "1/3", "2/3", 0.75]], "relaxed_in": "r²SCAN", "starting_structure": "a calculated one from the Alexandria database"}, "ground_state": {"method": "r²SCAN", "program": "dft", "energy_above_hull_meV_per_atom": 10, "magnetic_order": "antiferromagnetic"}, "notes_on_the_results": {"notes": ["With 2% less and more volume (steps of 0.02 in ln V), and the shape and atoms relaxed, in the same magnetic order, the pressure changes by +2.65 and −2.42 GPa, which is a bulk modulus of 127 GPa. Each 1% of volume changes a by 0.26% and c by 0.48%.", "The integral of the spin density's size, which is 0.27 μB per atom, changes by −7.88% when squeezed and by +7.32% when stretched, so d ln m/d ln V is 3.80.", "Its elastic constants didn't settle whether the structure is mechanically stable, and these results are for it with its symmetry kept.", "The remaining notes are on the crystal's structure and ground state.", "Only some starts reach its moments, and DFT often gives such a metal moments that the real one lacks, so this one's may not be real.", "In its magnetic order, a distortion shifts atoms by up to 0.03 Å, which is averaged out in the structure that is given."]}, "run_times": {"this_property": ["r²SCAN relaxation in a fixed cell, 8 runs (24 atoms, 210 k-points, spin-polarised): from 2.0 min (1 step) to 11 min (4 steps) on 16 vCPUs (AMD EPYC), summing to 40 min."]}}